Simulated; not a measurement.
{"formula": "Sr5Ta4O15", "space_group": "P-3c1", "property": "a calculation that gave no result", "of": {"calculation": "a search for hops in a learned potential", "settings": {"ion": "O", "by": "interstitial"}}, "method": {"name": "a search for hops in a learned potential, for the crystal as relaxed in r²SCAN", "program": "UPET 0.3.1, and the DFT code"}, "notes": ["The remaining notes are on the crystal's structure and ground state.", "In a wide-gap oxide of Ti, V, Nb, Ta, Mo or W, the gap in r²SCAN is typically 0 to 15% below the measured edge of absorption, by our tests."], "caution": "The crystal's structure or ground state is in some doubt; see the notes after the results.", "structure": {"cell": {"a": 5.661, "c": 23.057}, "sites": [["Sr", "2a", 0, 0, 0.25], ["Sr", "4d", "1/3", "2/3", 0.0281], ["Sr", "4d", "1/3", "2/3", 0.3601], ["Ta", "4c", 0, 0, 0.0921], ["Ta", "4d", "1/3", "2/3", 0.1978], ["O", "6f", 0.4594, 0, 0.25], ["O", "12g", 0.1012, 0.3317, 0.4439], ["O", "12g", 0.1209, 0.3304, 0.6546]], "relaxed_in": "r²SCAN", "starting_structure": "a calculated one from the Materials Project"}, "ground_state": {"method": "r²SCAN", "program": "dft", "energy_above_hull_meV_per_atom": 0, "magnetic_order": "none"}, "notes_on_the_results": {"notes": ["No barrier is given for interstitial O, since the search in the learned potential failed to reach the saddle of a hop that may decide the barrier, and a second search, in PET-OMat, gave no sound path either. So DFT had no sound path to calculate. The search ran in the learned potential PET-MAD, in a supercell of 144 atoms that repeats every 9.8 Å, with the crystal's lattice held. The interstitial and its saddles were then relaxed again in a cell of 288 atoms (9.8 Å), whose energies are given. The potential has no notion of charge. The interstitial can rest in several forms. The lowest turned up only along one of the paths, and is a pair of O atoms 2.21 Å apart that share one O1 site. Form A, which is 0.93 eV higher, is at (0.14, 0.65, 0.13), with 1 Ta at 2.02 Å and 1 O at 1.46 Å. Form B, which is 0.96 eV higher, is at (0.35, 0.02, 0.08), with 1 Ta at 2.02 Å and 1 O at 1.47 Å. Form C, which is 1.02 eV higher, is at (0.46, 0.14, 0.23), with 1 Ta at 2.05 Å and 1 O at 1.47 Å. Form D, which is 1.06 eV higher, is at (0.01, 0.25, 0.03), with 1 Ta at 2.04 Å and 1 O at 1.46 Å. Form E, which is 1.09 eV higher, is at (0.31, 0.33, 0.18), with 1 Ta at 2.00 Å and 1 O at 1.47 Å. Form F, which is 1.17 eV higher, is at (0.18, 0.51, 0.13), with 1 Ta at 1.97 Å and 1 O at 1.47 Å. Energies are counted from the interstitial's lowest form. The interstitial's lowest hops are one from form C to form C, in which 2 atoms move together, by 0.85 and 0.85 Å, with its saddle at 1.21 eV (0.99 in the smaller cell); one from form E to form F, in which 2 atoms move together, by 1.28 and 0.88 Å, at 1.22 eV (0.99 in the smaller cell); one from form A to form E, in which 2 atoms move together, by 1.03 and 0.88 Å, at 1.33 eV (1.11 in the smaller cell); one from form B to form D, in which 2 atoms move together, by 0.80 and 0.77 Å, at 1.58 eV; one from form D to form E, in which 2 atoms move together, by 2.98 and 0.88 Å, at 1.71 eV in the smaller cell. A saddle that is given only for the smaller cell couldn't be followed into the larger. Of 91 candidate hops, 9 were followed to a saddle. The search dropped 13 of the 91 beforehand, for lying over about 5 eV halfway or for sliding to another resting place. As the potential relaxes them, without DFT, the hops that it followed to a saddle cross the crystal along c at 2.04 eV, which is at best an upper limit. That figure doesn't count as a value. Halfway along, and roughly relaxed by the potential in the smaller cell, one hop whose saddle wasn't reached lies at 0.88 eV. The search broke down there, so that is no result. Its band had its highest image at 28.69 eV when given up, which is no result either. The search was then repeated with PET-OMat as the potential. As the potential relaxes them, without DFT, the hops that it followed to a saddle cross the crystal in the ab plane at 0.43 eV, which is at best an upper limit. That figure doesn't count as a value. Halfway along, and roughly relaxed by the potential in the smaller cell, 2 hops whose saddles weren't reached lie at 0.31 eV and 0.32 eV. The search broke down there, so that is no result. Every barrier, place, length and energy here, but the perfect crystal's, comes from structures that the learned potential relaxed and DFT didn't. Fixed settings of the search for hops, unless a run says otherwise: BFGS relaxes the defect's forms to 0.015 eV/Å or for 150 steps, whichever comes first. Each hop is first relaxed halfway along, in up to 5 of the roomiest ways past the atoms in between. Only hops that may bear on a barrier, and a few more, get a band, by one of those ways. Another way gets one only if its middle lies below that band's top, so a lower way can be missed. A band starts with 5 to 9 images between its ends, and has springs of 1 eV/Å² and the improved tangent. FIRE moves it to 0.3 eV/Å or for 25 steps, and then, with its top image climbing and looser limits for the others, to 0.04 eV/Å or for 80 steps. A band that passes a resting place is split there. A top image that hasn't settled is then moved on its own, by BFGS. A hop is given up if its ends relax to other places, if over 0.12 eV/Å is left on its top image, or if an atom jumps over 2.2 Å between images. In a larger cell BFGS relaxes each form and saddle to 0.01 eV/Å or for 110 steps, with a saddle kept from moving along its unstable mode, or along its band if none is found. It counts as lost there if its fastest atom's distance to one of its 4 nearest neighbours changes by over 0.3 Å. Any band still running 120 minutes into the search is stopped, and so is any relaxation at 180 minutes. Fixed settings of the denser bands in PET-MAD: up to 12 hops that still have no saddle, and may decide the easiest path or the barrier that was asked for, get such bands from two starts, and keep the lower. Those have 7 to 35 images between their ends, whatever number the run has set, and springs of 5 eV/Å². FIRE moves them whole for up to 250 steps, and only then do their top images climb, by BFGS. They are given up 220 minutes into the search, and in this potential the search's other two limits on time are 180 minutes longer than usual. Within one search, any second potential only recalculates the energies, with no atom moved, and its figures aren't given here.", "The remaining notes are on the crystal's structure and ground state.", "Learned potentials relaxed some other structures of this formula and put them higher, and DFT didn't calculate them, so one may still be lower."]}, "run_times": {"this_calculation": ["The learned potential PET-MAD, relaxations and nudged elastic bands for an interstitial's hops, then single points of the smaller cell in PET-OMat (145 atoms, at least 9 paths, minima and saddles relaxed again with 289 atoms): 5.2 h on 16 vCPUs (AMD EPYC).", "The learned potential PET-OMat, relaxations and nudged elastic bands for an interstitial's hops, then single points of the smaller cell in PET-MAD (145 atoms, at least 31 paths, minima and saddles relaxed again with 289 atoms): 4.3 h on 16 vCPUs (AMD EPYC).", "Together these used 151 vCPU-hours."]}}